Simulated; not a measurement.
{"formula": "MgPt9In2", "space_group": "P4/mmm", "property": "plasma frequency and Fermi velocity", "method": {"name": "r²SCAN", "program": "The DFT code and BoltzTraP2 26.3.1", "known_error": "In our tests on 28 metals, its plasma frequencies missed the measured ones by 13% in the median and were mostly too high, most of all in the magnets Fe and FeSn, at 1.7 and 2.6 times the measured."}, "notes": ["BoltzTraP2 interpolated the bands from 1734 irreducible k-points. The sums over the Fermi surface are at 300 K, without spin–orbit coupling. The plasma frequency is Drude's, unscreened. All electrons are taken to have one mean free path λ, which isn't calculated. Correlations that make electrons heavier are left out."], "structure": {"cell": {"a": 3.984, "c": 11.972}, "sites": [["Mg", "1a", 0, 0, 0], ["Pt", "1c", 0.5, 0.5, 0], ["Pt", "2e", 0, 0.5, 0.5], ["Pt", "2h", 0.5, 0.5, 0.3306], ["Pt", "4i", 0, 0.5, 0.161], ["In", "2g", 0, 0, 0.3308]], "relaxed_in": "r²SCAN", "starting_structure": "a calculated one from the Alexandria database"}, "values": {"plasma_frequency_eV": 4.66, "rms_fermi_velocity_1e5_m_per_s": 4.14, "resistivity_times_mean_free_path_1e-16_ohm_m2": 10.5, "lowest_plasma_frequency_eV": 3.86, "highest_plasma_frequency_eV": 5.01, "resistivity_times_mean_free_path_along_best_axis_1e-16_ohm_m2": 8.93, "resistivity_times_mean_free_path_along_worst_axis_1e-16_ohm_m2": 15.9}, "ground_state": {"method": "r²SCAN", "program": "dft", "energy_above_hull_meV_per_atom": 2, "magnetic_order": "none"}, "notes_on_the_results": {"notes": ["The plasma frequency is 5.01 eV in the ab plane and 3.86 along c, with a root mean square of 4.66. On their own k-mesh, these sums have 0.77 states per eV and atom at the Fermi level.", "The resistivity times λ is 8.93 × 10⁻¹⁶ Ω m² in the ab plane and 15.9 along c, with a harmonic mean of 10.5."]}, "run_times": {"this_property": ["r²SCAN single point with band energies (12 atoms, 256 k-points, bands at 50 k-points): 27 s on 4 vCPUs (AMD EPYC).", "r²SCAN single point with band energies, 9 runs (12 atoms, 256 k-points): from 13 s (bands at 126 k-points) to 39 s (bands at 867 k-points) on 16 vCPUs (AMD EPYC), summing to 3.7 min.", "BoltzTraP2, band interpolation and Boltzmann transport, 5 runs (12 atoms, 10 bands): from 4 s (50 irreducible k-points) to 26 s (1,734 irreducible k-points) on 4 vCPUs (AMD EPYC), summing to 47 s.", "Together these used 64 vCPU-minutes."]}}